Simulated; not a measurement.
{"formula": "Ba2SnGeTe5", "space_group": "Cmc2_1", "property": "Mössbauer parameters", "of": {"nucleus": "119Sn"}, "method": {"name": "r²SCAN+rVV10", "program": "dft", "known_error": "In our tests its isomer shifts missed 27 measured ones by 0.12 mm/s on average, and its splittings were typically a quarter off, and too large for tin(II)."}, "notes": ["The parameters are for atoms at rest. Velocities are for the γ ray of 23.87 keV. The splitting has the sign of eQVzz, for the excited level's tabulated quadrupole moment Q of −132 mb (Stone, IAEA, INDC(NDS)-0833, 2021).", "The isomer shift is against CaSnO₃ or SnO₂, from the density at the nucleus by a straight line that is fitted to the measured shifts of 27 sites. How well it ranks similar crystals hasn't been tested.", "Spin–orbit coupling is left out, which can move the gradients at and beside Sn and Te. In our tests it moved some heavy elements' by next to nothing, and Bi's in Bi₂Se₃ by over half."], "caution": "The crystal's structure or ground state is in some doubt; see the notes after the results.", "values": {"sites": {"Sn": {"isomer_shift_mm_per_s": 3.22, "quadrupole_splitting_mm_per_s": 0.51, "Vzz_1e21_V_per_m2": -6.17, "asymmetry": 0.17, "Vzz_axis": "along b (towards a neighbouring Te)"}}}, "structure": {"cell": {"a": 4.604, "b": 20.095, "c": 13.869}, "sites": [["Ba", "4a", 0, 0.1217, 0], ["Ba", "4a", 0, 0.1227, 0.3594], ["Sn", "4a", 0, 0.2057, 0.6565], ["Ge", "4a", 0, 0.436, 0.2596], ["Te", "4a", 0, 0.0355, 0.6622], ["Te", "4a", 0, 0.2954, 0.0113], ["Te", "4a", 0, 0.3127, 0.3204], ["Te", "4a", 0, 0.3502, 0.6789], ["Te", "4a", 0, 0.5004, 0.4219]], "relaxed_in": "r²SCAN+rVV10", "starting_structure": "a calculated one from the Alexandria database"}, "ground_state": {"method": "r²SCAN+rVV10", "program": "dft", "energy_above_hull_meV_per_atom": 25, "magnetic_order": "none"}, "notes_on_the_results": {"notes": ["By Löwdin's projections, Sn's valence shell holds 1.79 s and 1.97 p electrons, of which the p orbital along the axis of Vzz holds 0.68 electrons, and the two across it 0.64 each on average. These counts move charge from anions to cations, so they compare only between sites with like neighbours, and to about 0.03 electron. In our tests an imbalance of under 0.2 electron followed the gradient poorly. In a few test crystals an s electron was worth about +3.6 mm/s of shift, and a p electron −0.4.", "The remaining notes are on the crystal's structure and ground state.", "The crystal's relaxation moved far from the starting structure."]}, "run_times": {"this_property": ["r²SCAN+rVV10 single point with electric field gradients, 2 runs (18 atoms): 40 s (144 k-points) and 77 s (432 k-points) on 16 vCPUs (AMD EPYC).", "r²SCAN+rVV10 single point (18 atoms, 144 k-points): 60 s on 16 vCPUs (AMD EPYC).", "Together these used 47 vCPU-minutes."]}}